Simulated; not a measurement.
{"formula": "K4CuAgSb2", "space_group": "C2/m", "property": "electric field gradients and quadrupole couplings", "method": {"name": "r²SCAN+rVV10", "program": "dft", "known_error": "In our tests on 74 crystals, 83 quadrupole couplings of various elements lay typically 10% from the measured ones, and within 25% four times in five, though small ones can be far off."}, "notes": ["The gradients are for atoms at rest. Vzz is the tensor's principal value of largest size. A coupling is the size of eQVzz/h, for the isotope's tabulated quadrupole moment Q (Stone, IAEA, INDC(NDS)-0833, 2021).", "Spin–orbit coupling is left out, which can move the gradients at and beside Sb. In our tests it moved some heavy elements' by next to nothing, and Bi's in Bi₂Se₃ by over half.", "The remaining notes are on the crystal's structure and ground state.", "The gap in r²SCAN+rVV10 is typically 20 to 30% too narrow, by our tests."], "values": {"sites": {"K": {"Vzz_1e21_V_per_m2": -0.98, "asymmetry": 0.5, "isotope": "39K", "quadrupole_coupling_size_MHz": 1.43, "highest_NQR_line_MHz": 0.743}, "Cu": {"Vzz_1e21_V_per_m2": -7.72, "asymmetry": 0.03, "Vzz_axis": "towards a neighbouring Sb", "isotope": "63Cu", "quadrupole_coupling_size_MHz": 41.1, "highest_NQR_line_MHz": 20.5}, "Ag": {"Vzz_1e21_V_per_m2": -19.2, "asymmetry": 0.1}, "Sb": {"Vzz_1e21_V_per_m2": 7.97, "asymmetry": 0.39, "isotope": "121Sb", "quadrupole_coupling_size_MHz": 105, "highest_NQR_line_MHz": 30.6}}}, "structure": {"cell": {"a": 8.104, "b": 10.415, "c": 6.156, "beta": 91.94}, "sites": [["K", "8j", 0.1491, 0.3294, 0.251], ["Cu", "2a", 0, 0, 0], ["Ag", "2c", 0, 0, 0.5], ["Sb", "4i", 0.2573, 0, 0.2369]], "relaxed_in": "r²SCAN+rVV10", "starting_structure": "a calculated one from the Open Quantum Materials Database"}, "ground_state": {"method": "r²SCAN+rVV10", "program": "dft", "energy_above_hull_meV_per_atom": 16, "magnetic_order": "none"}, "notes_on_the_results": {"notes": ["By Löwdin's projections, Cu's d orbitals hold 9.85 electrons, and dxy + dx²−y² − (dxz + dyz)/2 − dz² is +0.10, with z along the axis of Vzz. These counts move charge from anions to cations, so they compare only between sites with like neighbours, and to about 0.03 electron. A positive imbalance makes Vzz more positive, but uneven p orbitals, which aren't counted, often outweigh it."]}, "run_times": {"this_property": ["r²SCAN+rVV10 single point with electric field gradients (8 atoms, 144 k-points): 37 s on 4 vCPUs (Intel Xeon).", "r²SCAN+rVV10 single point (8 atoms, 144 k-points): 54 s on 4 vCPUs (Intel Xeon).", "Together these used 6.1 vCPU-minutes."]}}